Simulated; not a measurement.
{"formula": "AgTaBr6", "space_group": "C2/m", "property": "refractive index and optical absorption", "method": {"name": "r²SCAN+rVV10 by independent particles, moved to HSE06's gap, without excitons, local fields, phonons or spin–orbit coupling", "program": "dft", "known_error": "In our tests on 54 crystals with direct gaps over 1.2 eV, it missed the refractive index measured below the gap by 3% on average, while Abbe numbers were about a quarter too high, and absorption near the edge was often only half the measured."}, "notes": ["Local fields would lower the index and the absorption most for light polarised perpendicular to its layers. In our tests on four layered semiconductors, that index less the one within the layers was 0.2 to 0.6 too high, so a large birefringence may be half the real one, and a small one many times too small or of the wrong sign.", "The onsets share the error of HSE06's gap. In our tests on nine compounds of Cu with an early transition metal, HSE06 was usually too wide, by 0.3 eV on average, and in two such oxides of Ag it was within 0.25.", "Coordinates of k are in the reciprocal axes of the conventional cell.", "The remaining notes are on the crystal's structure and ground state.", "r²SCAN+rVV10 puts Cu's and Ag's filled d levels too high, so such a compound's gap is typically 1 to 2 eV too narrow, and can close."], "caution": "Some of these results are doubtful; see the notes after them.", "structure": {"cell": {"a": 6.755, "b": 11.244, "c": 6.56, "beta": 108.81}, "sites": [["Ag", "2a", 0, 0, 0], ["Ta", "2d", 0, 0.5, 0.5], ["Br", "4i", 0.2575, 0, 0.7181], ["Br", "8j", 0.2153, 0.3375, 0.7381]], "relaxed_in": "r²SCAN+rVV10", "starting_structure": "a calculated one from the Alexandria database"}, "values": {"refractive_index_at_long_wavelengths": 2.27, "electronic_permittivity": 5.16, "refractive_index_at_589_nm": 2.53, "refractive_index_at_589_nm_by_polarisation": {"along b": 2.5, "at 48° from c": 2.51, "at 29° from a": 2.57}, "birefringence_at_long_wavelengths": 0.114, "birefringence_at_589_nm": 0.064, "abbe_number": null, "onset_of_direct_absorption_at_1_per_μm_eV": 2.32, "onset_above_band_gap_eV": 0.51, "onset_of_direct_absorption_at_10_per_μm_eV": 2.84, "direct_absorption_at_589_nm_per_μm": 0.29, "efficiency_of_an_ideal_solar_cell_0.5_μm_thick_by_direct_absorption_percent": 14.3}, "ground_state": {"method": "r²SCAN+rVV10", "program": "dft", "energy_above_hull_meV_per_atom": 45, "magnetic_order": "none"}, "notes_on_the_results": {"notes": ["Every transition is moved up by 0.79 eV, which makes the least direct gap 1.81 eV, as in HSE06. That is also its band gap.", "The transition across r²SCAN+rVV10's least direct gap, at the zone-boundary point k = (0, 1, 0), is forbidden or nearly so: its Kane energy 2|p|²/m is under 0.01 eV. The first transition at that point whose mean Kane energy is 1 eV or more lies 2.25 eV higher.", "Direct absorption that is under 1 per μm, but can still matter in a thick piece, begins at the least direct gap of 1.81 eV.", "Some polarisation reaches 1 per μm at 2.15 eV, and at 2.65 eV all of them do, a spread of 0.50 eV. The first polarisation lies along b and the last at 10° from a, 90° apart.", "Up to 9 eV, the mean ε₂, smoothed by 0.1 eV, has peaks of 7.5 at 3.9 eV and 4.0 at 5.6 eV.", "Light of 589 nm lies above the direct gap, so the index there is the real part of a complex one, which we haven't tested and which can change fast with the wavelength. The mean index rises by 0.2799 from 656 to 486 nm, for an Abbe number of 5.5, which doesn't count, since the crystal absorbs at or near those wavelengths.", "Sunlight (AM1.5G) offers 19.3 mA/cm² above the band gap of 1.81 eV, of which a film 500 nm thick on a mirror, with no reflection at its front, absorbs 10.4. With only the radiative loss of a perfect absorber with that gap, a film's efficiency would be 14.3%.", "Spin–orbit coupling, which is left out, narrows the least direct gap by 0.05 eV, and may move the onsets by as much."]}, "run_times": {"this_property": ["HSE06 single point with band energies (8 atoms, 4×4×4 k-mesh, bands at 2 k-points): 19 s on 16 vCPUs (Intel Xeon).", "r²SCAN+rVV10 single point with independent-particle optics (8 atoms, 84 k-points, 84 bands, k·p interpolation between the k-points): 78 s on 4 vCPUs (Intel Xeon).", "r²SCAN+rVV10 single point with independent-particle optics (8 atoms, 84 k-points, 1 k-point for the optics, 19 empty bands): 43 s on 4 vCPUs (Intel Xeon).", "Together these used 13 vCPU-minutes."]}}